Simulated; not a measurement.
{"formula": "Pd5In2Ge", "space_group": "Pbam", "property": "optical response and colour of a metal", "method": {"name": "r²SCAN", "program": "dft", "known_error": "In our tests on 21 metals, its reflectance near 633 nm missed the measured one by 4 percentage points in the median, but by 19 to 28 in copper, TiN and AuAl₂, and in an earlier test by 38 in VN."}, "notes": ["The spectrum is that of independent particles, without local fields or spin–orbit coupling. The free electrons' damping isn't calculated, but taken as 0.1 eV. The transitions between bands are smeared by 0.1 eV, and their lifetimes, which would smooth peaks and dips, are left out.", "A reflectance is a flat surface's at normal incidence, and the colour is that of its mirror reflection in daylight. They and ε are means over polarisations. The film is free-standing and has that mean ε, and the sunlight is AM1.5G. The sphere is far smaller than the wavelength, and a value for a range is a mean over photon energy.", "The lowest plasmon is taken as the first energy at which ε₁ rises through zero with an ε₂ under 2, or under 5 if that zero is sharp."], "values": {"unscreened_plasma_energy_of_free_electrons_eV": 4.35, "least_unscreened_plasma_energy_over_polarisations_eV": 3.84, "polarisation_of_plasmon_and_onset": "along c", "lowest_plasmon_eV": null, "interband_onset_eV": null, "reflectance_percent": {"450 nm": 47, "550 nm": 54, "633 nm": 57, "650 nm": 57}, "permittivity_at_633_nm": {"ε1": -5.1, "ε2": 15}, "interband_ε2": {"0.5 eV": 127, "0.75 eV": 69, "1 eV": 35, "1.25 eV": 19, "1.5 eV": 15, "2 eV": 14, "3 eV": 9.2, "5 eV": 6.9}, "plasmonic_quality_−ε1/ε2_at_633_nm": 0.35, "colour_CIELAB": {"L*": 79, "a*": 0, "b*": 7, "C*": 7}, "sunlight_absorbed_by_an_opaque_piece_percent": 36, "daylight_through_a_10_nm_film_percent": 32, "width_of_hyperbolic_range_eV": 0.0, "absorption_of_a_small_sphere_in_water_um2_per_um3": {"400 to 700 nm": 23, "700 to 1350 nm": 5.8}, "mean_interband_ε2_from_800_to_2500_nm": 46}, "structure": {"cell": {"a": 5.631, "b": 10.862, "c": 4.232}, "sites": [["Pd", "2a", 0, 0, 0], ["Pd", "4g", 0.0777, 0.2728, 0], ["Pd", "4h", 0.1775, 0.5938, 0.5], ["In", "4h", 0.1482, 0.8495, 0.5], ["Ge", "2c", 0, 0.5, 0]], "relaxed_in": "r²SCAN", "starting_structure": "a calculated one from the Alexandria database"}, "ground_state": {"method": "r²SCAN", "program": "dft", "energy_above_hull_meV_per_atom": 23, "magnetic_order": "none"}, "notes_on_the_results": {"notes": ["The free electrons' plasma energy is 4.35 eV (4.1 along a, 3.8 along b and 5.0 along c). The plasmon is given for light polarised along c, where the crystal conducts best. That polarisation's ε₁ first rises through zero at 3.48 eV, but with an ε₂ of 7.6 that is too damped to count as a plasmon. That polarisation has no plasmon up to 24 eV.", "For light polarised along c, the ε₂ of the transitions between bands is already over 1 at 0.3 eV, the lowest energy that is looked at, so no onset is given.", "At 633 nm, depending on the polarisation, it reflects 51% along a, 61% along b and 59% along c, a contrast of 9 points by the unrounded values.", "The absorption of a small sphere of it in water has no strong, clear peak between 0.5 and 5 eV, but rises to 55 μm² per μm³ by 5 eV. The sphere's plasmon needs ε₁ near −3.5 and a small ε₂.", "From 5.73 eV to 6.18 eV, ε₁ is negative for one polarisation and positive for another, and that is the widest of several such stretches. But to count as hyperbolic it has to be larger in size than ε₂ in both, and no such range is 0.05 eV wide. Within that stretch it comes nearest at 5.96 eV, where ε is 0.43 + 6.6i along a, −0.45 + 6.8i along b and 0.16 + 6.4i along c."]}, "run_times": {"this_property": ["r²SCAN single point with independent-particle optics (16 atoms, 240 k-points, 120-point k-mesh for the optics, 260 bands, k·p interpolation between the k-points): 7.2 min on 4 vCPUs (Intel Xeon)."]}}